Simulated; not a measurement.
{"formula": "La5AcN6", "space_group": "C2/m", "property": "band gap", "method": {"name": "HSE06, without phonons or spin–orbit coupling, but for the values that name the coupling", "program": "dft", "known_error": "In our tests on 27 semiconductors to which it gave under 1 eV, HSE06 missed the measured gap by 0.2 eV on average."}, "notes": ["The change that spin–orbit coupling makes to the gap is from HSE06 made self-consistent with it.", "In our tests on 16 gaps under 4 eV, HSE06 with the coupling was 0.2 eV narrower than measured on average, and it can be 1 eV narrower in an ionic crystal.", "Coordinates of k are in the reciprocal axes of the conventional cell."], "values": {"band_gap_eV": 0.72, "gap_type": "direct", "valence_top_at": "zone-boundary point k = (0, 1, 0)", "conduction_bottom_at": "zone-boundary point k = (0, 1, 0)", "least_direct_gap_eV": 0.72, "band_gap_with_spin_orbit_eV": 0.56, "least_direct_gap_with_spin_orbit_eV": 0.56}, "structure": {"cell": {"a": 6.546, "b": 11.34, "c": 6.542, "beta": 109.46}, "sites": [["La", "2a", 0, 0, 0], ["La", "4g", 0, 0.331, 0], ["La", "4h", 0, 0.1661, 0.5], ["Ac", "2d", 0, 0.5, 0.5], ["N", "4i", 0.242, 0, 0.7519], ["N", "8j", 0.2448, 0.1706, 0.2469]], "relaxed_in": "r²SCAN", "starting_structure": "a calculated one from the Alexandria database"}, "ground_state": {"method": "r²SCAN", "program": "dft", "energy_above_hull_meV_per_atom": 17, "band_gap_eV": 0.15, "band_gap_with_spin_orbit_eV": 0.0, "magnetic_order": "none"}, "run_times": {"this_property": ["HSE06 single point with band energies, 7 runs (12 atoms): from 17 s (3×3×3 k-mesh, bands at 1 k-point) to 53 s (4×4×4 k-mesh, bands at 5 k-points) on 16 vCPUs, summing to 3.8 min.", "HSE06+SOC single point with band energies, 2 runs (12 atoms, 60 k-points): 54 min (bands at 1 k-point) and 65 min (bands at 5 k-points) on 32 vCPUs (AMD EPYC).", "Together these used 65 vCPU-hours."]}}